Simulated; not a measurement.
{"title": "Selective deposition: MoOCl₄ [tetrachlorooxomolybdenum] on a layer of the inhibitor Hacac [acetylacetone (enol)] on bare Mo(110)", "layer": {"each_molecule_binds_by": "Hacac → C₅H₇O₂* + ½ H₂", "molecules_in_the_full_cell": 5, "molecules_per_nm2": 3.3, "note": "The layer is taken as given here, whether or not it would form and last at a process's temperature."}, "notation": "A star marks what is bound to the surface, and an inhibitor's group is written as its formula in square brackets.", "series": [{"series": "Selective deposition: MoOCl₄ [tetrachlorooxomolybdenum] on a layer of Hacac [acetylacetone (enol)] on each surface", "what_changes": "the surface"}, {"series": "Selective deposition: each precursor on a layer of Hacac [acetylacetone (enol)] on bare Mo(110)", "what_changes": "the precursor"}, {"series": "Selective deposition: MoOCl₄ [tetrachlorooxomolybdenum] on a layer of each inhibitor on bare Mo(110)", "what_changes": "the inhibitor"}], "method": {"slab": "The slab was cut from the bulk crystal, with 4 atomic layers. The lowest 2 are held at the bulk's places. Its pattern was then repeated in a wider cell. Learned potentials proposed the layer's packing. For this record DFT relaxed all but the 44 held atoms of the slab's 158 (Mo₈₈C₂₅H₃₅O₁₀), in a periodic cell of 12.96 by 13.34 Å at 117° (1.54 nm²) that is 27.5 Å high. Those atoms and that height are the full layer's.", "dft": "Plane-wave PAW DFT, with a cutoff of 540 eV (around which the plane waves fade out), a 2×2 mesh of k-points shifted from Γ by 0.5 and 0.5 of a step, Gaussian smearing of 0.2 eV and a dipole correction. Each gas is one molecule in a box, at the same cutoff. Structures were converged on r²SCAN+rVV10's own forces, to 0.05 eV/Å, or at worst 0.1, unless a doubt says otherwise, by our optimiser, in which a learned potential only chooses the next point. Each energy is then a single point with a search for lower electronic states, magnetic ones included. The values in optB88-vdW and rev-vdW-DF2 are such single points on r²SCAN+rVV10's structures, and not those methods' own minima or saddles.", "search": "The structures were proposed by the potential PET-MAD (PET-MAD-S 1.6, learned from r²SCAN without spin), with D3(BJ) added. For binding, the whole precursor was dropped on the layer from up to 32 starts, and the lowest were briefly annealed with the layer. A reaction's own start counts as bound too, unless the potential's way in to it has a hump that would hinder it. A lower start behind such a hump is noted, or listed as a reaction if it binds by over 1.8 eV. Each search's energies count from the lowest, in DFT, of a few forms of the layer alone, among them any lower one that it had itself made. These reactions were searched, unless a note says otherwise: the sort that is fastest on the clean face and up to two others, at the roomiest places that the layer leaves, and the likeliest of a few sorts of attack on the inhibitor. For each, the precursor was lowered into the layer from up to 32 starts, held with its bonds half made, and annealed. The lowest structures were climbed to saddles, or scanned along those bonds. Where the top was low, the precursor was also drawn back out by stages, to look for a higher point on its way in. DFT then converged the best path's top and its products, but didn't follow the path between them. A saddle has a negative curvature in DFT along the reacting bonds, and may have soft unstable motions besides. Where none was reached, the top is a structure that springs held, without the springs' energy, which can lie above or below the true saddle. Where the way in has a top too, the values are for the one whose free energy at 500 K is estimated to be higher, and each rate takes whichever is higher by its own method and temperature. A second learned potential also annealed some of the best structures, and its structure is used where DFT found that clearly lower. A lower pose or path, or another reaction altogether, may exist.", "warnings": "The optimiser's points go through the program's interface for dynamics, which can warn of a trajectory's energy whenever the search jumps to an unrelated structure. A real change of electronic state at a given structure shows against its single point, and is then listed as a doubt.", "states": "All of these are r²SCAN+rVV10's, unless a key names another method. An atom's number is its place in the cell, and a bonded neighbour is any atom within about 1.3 times the sum of the covalent radii, which at a saddle can be a mere contact. Energies count from the surface before the step, with any arriving gas far away. Atoms' moments are Hirshfeld's. The dipole is the whole cell's, and is positive where its positive end is on top. The room above a site is the mean distance to the inhibitors' nearest heavy atom from points 1.5, 3 and 4.5 Å above it, each counted up to 6 Å. Positions are those of the precursor and the atoms that hold it, with the vacuum along +z.", "rates": "Rates are by transition-state theory, from each named method's energies on r²SCAN+rVV10's structures, with a value for each temperature. The spread is the range of the methods' logarithms. rev-vdW-DF2 and optB88-vdW are close kin, so their agreement shows little. Gases are ideal, with their translation, rigid rotation, symmetry number and spin. Vibrations from the clean face are r²SCAN+rVV10's harmonic ones for the same sort of state without the inhibitor, so they leave out any entropy that crowding takes. Estimated vibrations come from a rule of ours, which turns a gas's rigid motions into soft vibrations and is fitted to calculated ones, so their prefactors are only typical ones. On 919 calculated states, most of them outside that fit, it misses the free energy's thermal part by 12% on average (about 13-fold in a rate at 280 °C), and by far more with bulky ligands, so it's shifted to match a like calculated state where there is one. Every site is taken to cover 0.2 nm², to match the calculated one, to ignore its neighbours and to trap each molecule that strikes it while it's empty. Desorption follows from that by detailed balance. “At once” marks a constant over kT/h, about 10¹³ s⁻¹, where this theory fails and no spread is given. A reaction's rate is how fast an unreacted site is converted for good, if that were its only reaction. A product can fall back until its by-product leaves, or until a further step uses it up, which is assumed to take a second. Only the time that a site spends unreacted is counted, so a rate can exceed that step's. The rate includes the wait for a molecule, so it can't exceed the collisions, and methods that all reach that limit may still differ on the barrier. Tunnelling, other conformers and a weakly bound molecule's free gliding are left out, so the spread isn't the whole error. These are single steps on an ideal face, and not rates of growth."}, "known_errors": ["This method's transition states missed our check against measurements: r²SCAN+rVV10 put 18 of 19, mostly of small molecules on silicon and metals, lower against the gas than experiments do, and was off by 0.38 eV on average (76% of their mean size, or 3.7 decades in a rate at 250 °C), and rev-vdW-DF2 by 0.30 eV (59%). A second check judged r²SCAN+rVV10's mean errors by pass marks that we fixed beforehand. Its measurements are mostly of small molecules, and its desorptions mostly of weakly bound ones, near 200 K. The 55 free-energy barriers to desorption from metals were 22% off, mostly too high, which passes, but is no better than guessing one value for all (rev-vdW-DF2 was 30% off, mostly too low, and misses). Without Au and Ag r²SCAN+rVV10's error is 32%, which would miss. The 31 on bare oxides and graphite were 18% off, which passes (rev-vdW-DF2 was 29% off, and misses). The 20 prefactors of desorption were 1.5 decades off, mostly too high, which only just passes, but is no better than guessing one value for all. The 16 free-energy barriers to a first reaction on metals were 26% off, mostly too low, which misses (rev-vdW-DF2 was 26% off, mostly too low, and misses). The 14 free-energy barriers to a layer's decomposition on metals were 51% off, mostly too high, which misses, and is no better than guessing one value for all (rev-vdW-DF2 was 50% off, and misses). The worst was four times too high, in a perfect layer that left its fragments no free site, and 3 more layers gave no value. The 10 chances that a precursor reacts at a collision were 4.2 decades off, too high in 8, which misses, and is no better than guessing one value for all (rev-vdW-DF2 was 4.0 decades off, too high in 8, and misses). About half of those references are our estimates from the dose that saturates a face, whereas the calculation is for its best site. The 12 chances that H₂ or CH₄ reacts at a collision with a metal were 1.6 decades off, too high in 12, which passes (rev-vdW-DF2 was 1.0 decades off, too high in 10, and passes). The 43 full layers' densities were 27% off, which misses. On metals the outcome was right for 42 of 43 molecules that react on heating, and 18 of 27 that leave whole, which misses. Another 5 of its slowest cases hadn't ended. No rate was checked for a precursor of Mo, Ru or Hf, on a native oxide, or for any precursor on a layer.", "The layer is one packing in a small periodic cell, on an ideal slab, and a missing molecule repeats in every cell. A real layer has a range of gaps, and boundaries and dirt, and can spread aside to make room. A co-reactant can also change it, as by hydrolysing a silane's remaining ligands. So these numbers don't say whether a real film grows. No barrier in a layer has been checked against a measurement.", "Forty cases on layers were searched again, from another seed and with twice the effort. In r²SCAN+rVV10, 76 bound states moved by 0.06 eV on average (5% of the binding), and three were lower by 0.2 to 0.9 eV. 126 reactions' tops moved by 0.15 eV (13% of their mean distance from the gas's level): 12 were lower by 0.2 to 1.3 eV, and 14 higher by 0.2 to 1.0. So the fastest rate at 250 °C moved over a hundredfold on 17 of 75 faces. Both searches share their potentials and their rules for sites, and can miss the same path.", "Outside the rates, energies are electronic ones, extrapolated to no smearing, with no zero-point, thermal or entropy terms and no spin–orbit coupling. They hold for this slab and coverage, and the slab's size wasn't varied for this case.", "These are calculated steps on ideal slabs, and no forecast of whether or where a film grows, even where the methods agree. A rule that we built on such steps called 22 of 50 published cases of selective deposition rightly (44%), where always saying “no selectivity” gets 25."], "on_the_full_layer": {"the_layer_alone": {"room_above_the_roomiest_site_Å": 2.3, "work_function_eV": 3.09, "dipole_e_Å": 1.48}, "binding": {"doubts": ["Some of these results are doubtful; see the notes after them."], "value": {"quantity": "adsorption energy of the whole precursor, which is negative where it binds", "eV": {"r²SCAN+rVV10": -2.11, "optB88-vdW": -1.93, "rev-vdW-DF2": -1.69}, "agreement": "The slab's 3 methods with dispersion agree on the sign, and span 0.42 eV, or 20% of r²SCAN+rVV10's value."}, "held_by": "the charge that it has traded with the surface, with no bond or hydrogen bond, going by distances", "shortest_distances_Å": {"its O to an inhibitor's H": 2.07}, "height_of_its_Mo_above_the_undisturbed_layer's_highest_heavy_atom_Å": 1.9, "bader_charge_of_the_bound_molecule_e": -0.92, "notes_on_the_results": {"doubts": ["The bound precursor is partly or wholly an ion, with no bond to the face or the layer. Such ions repel, so this binding holds only for about one to a cell, and doesn't show that they would fill the sites. No hybrid checked that transfer of charge, which semilocal functionals tend to overstate."]}}, "reactions": [{"sort": "scission of its Mo–Cl bond", "equation": "MoOCl₄ → MoOCl₃* + Cl*", "outcome": "DFT converged a saddle. On the way in between the inhibitors, the potential found no hump that lay above both its own top of the reaction and a level 1.1 eV under the gas.", "doubts": ["Some of these results are doubtful; see the notes after them."], "values": [{"quantity": "energy of the saddle, from the layer and the gas apart", "eV": {"r²SCAN+rVV10": -1.04, "optB88-vdW": -0.88, "rev-vdW-DF2": -0.61}, "agreement": "The slab's 3 methods with dispersion agree on the sign, and span 0.43 eV, or 41% of r²SCAN+rVV10's value."}, {"quantity": "barrier, from the bound precursor to the saddle", "eV": {"r²SCAN+rVV10": 1.08, "optB88-vdW": 1.05, "rev-vdW-DF2": 1.08}, "agreement": "The slab's 3 methods with dispersion span 0.03 eV, or 3% of r²SCAN+rVV10's value."}, {"quantity": "reaction energy with all the products on the surface, from the layer and the gas apart", "eV": {"r²SCAN+rVV10": -1.73, "optB88-vdW": -1.5, "rev-vdW-DF2": -1.33}, "agreement": "The slab's 3 methods with dispersion agree on the sign, and span 0.40 eV, or 23% of r²SCAN+rVV10's value."}], "states": [{"state": "the reaction's top", "energy_eV": -1.04, "lengths_Å": {"Mo159–Cl163": 2.92, "Cl163–Mo85": 2.6}, "height_of_its_Mo_above_the_undisturbed_layer's_highest_heavy_atom_Å": 1.5, "bonded_neighbours_Å": {"Mo85": "O105 2.42, 10 Mo at 2.58 to 3.21, Cl163 2.60", "Mo159": "O160 1.66, Cl162 2.29, Cl161 2.31, Cl164 2.31, Cl163 2.92", "Cl163": "Mo85 2.60, Mo159 2.92"}, "bader_charges_e": {"Mo85": 0.32, "Mo159": 2.11, "Cl163": -0.64}, "moments_muB": {"cell": 1.22, "Mo85": 0.01, "Mo159": 0.97, "Cl163": 0.01}, "work_function_eV": 4.49, "dipole_e_Å": 0.29}, {"state": "the products on the surface", "energy_eV": -1.73, "lengths_Å": {"Mo159–Cl163": 4.82, "Cl163–Mo85": 2.41}, "height_of_its_Mo_above_the_undisturbed_layer's_highest_heavy_atom_Å": 2.7, "bonded_neighbours_Å": {"Mo85": "Cl163 2.41, 10 Mo at 2.56 to 3.15", "Mo159": "O160 1.68, Cl162 2.28, Cl161 2.31, Cl164 2.32", "Cl163": "Mo85 2.41, Mo80 2.48, Mo74 2.60"}, "bader_charges_e": {"Mo85": 0.25, "Mo159": 2.02, "Cl163": -0.57}, "moments_muB": {"cell": 1.57, "Mo85": 0.0, "Mo159": 1.26, "Cl163": 0.0}, "work_function_eV": 4.68, "dipole_e_Å": 0.13}], "positions_Å": {"the reaction's top": "Mo85 0.38 2.77 12.71; Mo159 0.90 2.75 18.07; O160 -0.65 3.36 18.06; Cl161 0.94 0.47 17.70; Cl162 1.30 2.42 20.29; Cl163 1.19 2.95 15.17; Cl164 2.49 4.42 18.00"}, "notes_on_the_results": {"doubts": ["Its saddle wasn't followed down to the reactants and the products.", "Its product has a MoOCl₃ with no bond to the face or the layer. Whether that would stay wasn't calculated."]}}, {"sort": "scission of its Mo–O bond", "equation": "MoOCl₄ → MoCl₄* + O*, where the product has changes beyond this equation (1 Cl parted from the Mo, 1 of the inhibitors' C–H bonds parted, 1 Mo–C bond formed with an inhibitor's C and 1 Mo–H bond formed with the surface's H)"}, {"sort": "an attack at the O that anchors the inhibitor, with a ligand going to the face's Mo", "equation": "[C₅H₇O₂]* + MoOCl₄ → Cl* + [C₅H₇O₂]MoOCl₃*", "outcome": "Its products didn't keep their bonds as DFT relaxed them."}], "note_on_the_rates": "They have each molecule wait as the bound ion, whose coverage isn't known. For the gas meeting an empty site, which is an upper limit, the fastest has a log10 rate of 2.0 per site per second at 250 °C in r²SCAN+rVV10.", "rates": {"celsius": [250, 400, 550], "gas_pressure_Pa": 10, "log10_collisions_with_a_site_per_second": [4.2, 4.1, 4.1], "the_whole_molecule": {"vibrations": "estimated", "entropy_of_adsorption_J_per_mol_K_at_400_C_and_1_bar": -166, "desorption": {"log10_prefactor_per_second_at_400_C": 16.6, "arrhenius_activation_energy_eV_at_400_C": {"r²SCAN+rVV10": 1.97, "rev-vdW-DF2": 1.55, "optB88-vdW": 1.79}, "log10_rate_constant_per_second": {"r²SCAN+rVV10": [-2.4, 1.8, 4.5], "rev-vdW-DF2": [1.7, 5.0, 7.1], "optB88-vdW": [-0.7, 3.2, 5.6], "spread": [4.1, 3.2, 2.6]}}, "log10_share_of_sites_taken_if_it_did_not_react": {"r²SCAN+rVV10": [0.0, 0.0, -0.6], "rev-vdW-DF2": [0.0, -1.0, -3.0], "optB88-vdW": [0.0, -0.1, -1.6], "spread": [0.0, 1.0, 2.4]}}, "reactions": [{"equation": "MoOCl₄ → MoOCl₃* + Cl*", "note": "By r²SCAN+rVV10 at 250 °C its product mostly falls back, so its rate rests on the assumed further step, and would be higher if that is quicker.", "vibrations": "from the clean face and estimated", "over_its_transition_state_from_the_bound_molecule": {"log10_prefactor_per_second_at_400_C": 12.2, "arrhenius_activation_energy_eV_at_400_C": {"r²SCAN+rVV10": 1.12, "rev-vdW-DF2": 1.12, "optB88-vdW": 1.09}, "log10_rate_constant_per_second": {"r²SCAN+rVV10": [1.5, 3.8, 5.4], "rev-vdW-DF2": [1.4, 3.8, 5.4], "optB88-vdW": [1.7, 4.0, 5.5], "spread": [0.3, 0.2, 0.1]}}, "log10_reverse_rate_constant_per_second": {"r²SCAN+rVV10": [6.0, 7.6, 8.6], "rev-vdW-DF2": [5.7, 7.4, 8.4], "optB88-vdW": [6.7, 8.2, 9.1], "spread": [1.0, 0.8, 0.7]}, "log10_rate_of_first_reaching_its_product_per_site_per_second": {"r²SCAN+rVV10": [1.5, 3.7, 4.0], "rev-vdW-DF2": [1.4, 2.8, 2.3], "optB88-vdW": [1.7, 3.7, 3.7], "spread": [0.3, 0.9, 1.7]}, "log10_rate_per_site_per_second_if_it_were_the_only_reaction": {"r²SCAN+rVV10": [-4.5, -3.8, -3.8], "rev-vdW-DF2": [-4.3, -4.5, -6.1], "optB88-vdW": [-5.0, -4.2, -5.1], "spread": [0.7, 0.7, 2.3]}}, {"equation": "MoOCl₄ → MoCl₄* + O*, where the product has changes beyond this equation (1 Cl parted from the Mo, 1 of the inhibitors' C–H bonds parted, 1 Mo–C bond formed with an inhibitor's C and 1 Mo–H bond formed with the surface's H)"}]}}, "on_the_layer_with_one_molecule_missing": {"the_layer_alone": {"room_above_the_roomiest_site_Å": 2.4, "work_function_eV": 3.39, "dipole_e_Å": 1.23}, "binding": {"value": {"quantity": "adsorption energy of the whole precursor, which is negative where it binds", "eV": {"r²SCAN+rVV10": -4.38, "optB88-vdW": -3.58, "rev-vdW-DF2": -3.35}, "agreement": "The slab's 3 methods with dispersion agree on the sign, and span 1.03 eV, or 24% of r²SCAN+rVV10's value."}, "held_by": "bonding of its O to the face's Mo, bonding of its Cl to the face's Mo, bonding of its Mo to an inhibitor's O and bonding of its Mo to the face's Mo", "shortest_distances_Å": {"its Cl to the face's Mo": 2.53, "its O to the face's Mo": 2.02}, "height_of_its_Mo_above_the_undisturbed_layer's_highest_heavy_atom_Å": -0.1, "bader_charge_of_the_bound_molecule_e": -1.86}, "reactions": [{"sort": "scission of its Mo–Cl bond", "equation": "MoOCl₄ → MoOCl₃* + Cl*", "outcome": "Its products didn't keep their bonds as DFT relaxed them."}], "not_searched": ["No further reaction was searched, since in the learned potential the precursor reacts freely with the face itself."], "note_on_the_rates": "The bound precursor hardly leaves at these temperatures, so its metal is taken up however slowly it then reacts.", "rates": {"celsius": [250, 400, 550], "gas_pressure_Pa": 10, "log10_collisions_with_a_site_per_second": [4.2, 4.1, 4.1], "the_whole_molecule": {"vibrations": "estimated", "entropy_of_adsorption_J_per_mol_K_at_400_C_and_1_bar": -185, "desorption": {"log10_prefactor_per_second_at_400_C": 17.6, "arrhenius_activation_energy_eV_at_400_C": {"r²SCAN+rVV10": 4.25, "rev-vdW-DF2": 3.22, "optB88-vdW": 3.45}, "log10_rate_constant_per_second": {"r²SCAN+rVV10": [-23.4, -14.3, -8.5], "rev-vdW-DF2": [-13.5, -6.6, -2.2], "optB88-vdW": [-15.7, -8.2, -3.6], "spread": [9.9, 7.7, 6.3]}}, "log10_share_of_sites_taken_if_it_did_not_react": {"r²SCAN+rVV10": [0.0, 0.0, 0.0], "rev-vdW-DF2": [0.0, 0.0, 0.0], "optB88-vdW": [0.0, 0.0, 0.0], "spread": [0.0, 0.0, 0.0]}}}, "notes_on_the_results": {"doubts": ["No reaction with lasting products was found, which doesn't show that there is none."]}}, "run_times": ["annealing of the layer with the learned potential PET-MAD and D3(BJ), 2 runs (144 to 158 atoms): 335 to 1,003 s each on 16 vCPUs (AMD EPYC).", "search for the precursor's poses on the layer with the learned potential PET-MAD and D3(BJ), 2 runs (150 to 164 atoms): 493 to 563 s each on 16 vCPUs (AMD EPYC, Intel Xeon).", "search for the precursor's reaction in the layer with the learned potential PET-MAD and D3(BJ), 4 runs (150 to 164 atoms): 1,650 to 3,666 s each on 16 vCPUs (AMD EPYC, Intel Xeon).", "r²SCAN+rVV10 relaxation of a molecule in the DFT code, with the learned potential PET-MAD choosing the steps (6 atoms): 19 s on 8 vCPUs (AMD EPYC).", "r²SCAN+rVV10 single point of a molecule in the DFT code, with a search for lower electronic states (6 atoms): 23 s on 8 vCPUs (AMD EPYC).", "r²SCAN+rVV10 relaxation, with the learned potential PET-MAD choosing the steps, 14 runs (144 to 164 atoms): 134 to 1,788 s each on 16 vCPUs (AMD EPYC, Intel Xeon).", "anneals by molecular dynamics, and relaxations with a learned potential, and not DFT, 7 runs (150 to 164 atoms): 66 to 231 s each on one shared H100.", "r²SCAN+rVV10 single point, with a search for lower electronic states, 10 runs (144 to 164 atoms): 1,064 to 4,578 s each on 16 vCPUs (AMD EPYC, Intel Xeon).", "r²SCAN+rVV10 relaxation, with the learned potential PET-MAD choosing the steps, 5 runs (150 to 164 atoms): 776 to 3,019 s each on 32 vCPUs (AMD EPYC, Intel Xeon).", "r²SCAN+rVV10 single point, with a search for lower electronic states, 8 runs (150 to 164 atoms): 430 to 1,943 s each on 32 vCPUs (AMD EPYC, Intel Xeon).", "r²SCAN+rVV10 search for a saddle in the DFT code, with the learned potential PET-MAD choosing the steps, 6 runs (150 to 164 atoms): 358 to 4,448 s each on 16 vCPUs (AMD EPYC, Intel Xeon).", "r²SCAN+rVV10 search for a saddle in the DFT code, with the learned potential PET-MAD choosing the steps, 3 runs (150 to 164 atoms): 4,781 to 5,186 s each on 32 vCPUs (Intel Xeon).", "rev-vdW-DF2 single point, with a search for lower electronic states, 2 runs (144 to 158 atoms): 823 to 1,017 s each on 16 vCPUs (AMD EPYC, Intel Xeon).", "optB88-vdW single point, with a search for lower electronic states, 2 runs (144 to 158 atoms): 618 to 943 s each on 16 vCPUs (AMD EPYC).", "rev-vdW-DF2 single point of a molecule in the DFT code, with a search for lower electronic states (6 atoms): 56 s on 8 vCPUs (Intel Xeon).", "optB88-vdW single point of a molecule in the DFT code, with a search for lower electronic states (6 atoms): 19 s on 8 vCPUs (AMD EPYC).", "rev-vdW-DF2 single point, with a search for lower electronic states, 8 runs (150 to 164 atoms): 267 to 1,026 s each on 32 vCPUs (AMD EPYC, Intel Xeon).", "optB88-vdW single point, with a search for lower electronic states, 8 runs (150 to 164 atoms): 251 to 1,393 s each on 32 vCPUs (AMD EPYC, Intel Xeon)."]}